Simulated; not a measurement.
{"formula": "ThZn4", "space_group": "I4/mmm", "property": "surface energy and work function", "of": {"face": "(1 1 2)", "termination": "Zn, with ThZn2 at 0.61 Å beneath it as cut"}, "method": {"name": "r²SCAN on a slab", "program": "dft", "known_error": "In our r²SCAN tests, work functions were 0.2 eV too low on average and up to 0.7 (37 faces of 16 crystals), and five elements' mean surface energies within 21% of measurement; compounds' are untested."}, "notes": ["The surface stress is rough: in our test on one face of a metal, it went from 0.8 to 1.9 N/m with the mesh and the thickness.", "The cut breaks 22.4 Th–Zn (3.24 to 3.32 Å) and 16.8 Zn–Zn (2.51 to 3.01 Å) bonds per nm², for the two new faces together.", "The slab is bare and stoichiometric. A learned potential (PET-OMat) chose its cut and starting positions, from which r²SCAN relaxed it. A reconstruction may have been missed, and no other thickness was tried.", "The values leave out spin–orbit coupling."], "structure": {"cell": {"a": 4.255, "c": 10.206}, "sites": [["Th", "2a", 0, 0, 0], ["Zn", "4d", 0, 0.5, 0.25], ["Zn", "4e", 0, 0, 0.3813]], "relaxed_in": "r²SCAN", "starting_structure": "a measured one from the Crystallography Open Database", "slab": {"atoms": 30, "thickness_A": 15.6, "surface_cell": {"a": 5.92, "b": 6.02, "gamma": 90.0}}}, "values": {"surface_energy_J_per_m2": 1.32, "work_function_eV": 3.84, "tensile_surface_stress_averaged_over_directions_N_per_m": 1.2, "outer_atoms_move_out_from_slab_middle_A": {"Zn": -0.22}}, "ground_state": {"method": "r²SCAN", "program": "dft", "energy_above_hull_meV_per_atom": 0, "magnetic_order": "none"}, "run_times": {"this_property": ["The learned potential PET-OMat, first guess at the structure, which DFT may not use (5 atoms): 10 s on 4 vCPUs (AMD EPYC).", "The learned potential PET-OMat, screening and relaxations of candidate slabs, 3 runs (at most 112 atoms): from 32 s (1 face) to 4.6 min (13 faces) on 16 vCPUs (AMD EPYC), summing to 6.2 min.", "r²SCAN relaxation in a fixed cell (30 atoms, 42 k-points, cell with vacuum, 5 steps): 4 s on one H100 GPU.", "r²SCAN single point, 2 runs: 46 s (5 atoms, 2,340 k-points) and 2.1 min (30 atoms, 90 k-points, cell with vacuum) on 4 vCPUs (Intel Xeon 6975P-C).", "r²SCAN relaxation in a fixed cell, 4 runs (cell with vacuum): from 19 s (15 atoms, 81 k-points, 5 steps) to 1.7 min (30 atoms, 45 k-points, 8 steps) on 16 vCPUs (AMD EPYC), summing to 3.5 min.", "r²SCAN single point, 3 runs: from 14 s (5 atoms, 13×13×13 k-mesh) to 48 s (15 atoms, 169 k-points, cell with vacuum) on 4 vCPUs (AMD EPYC), summing to 1.7 min.", "r²SCAN single point, 4 runs: from 22 s (10 atoms, 1,183 k-points) to 60 s (30 atoms, 91 k-points, cell with vacuum) on 16 vCPUs, summing to 2.8 min.", "Together these used 3.6 vCPU-hours and 4 s of an H100.", "These runs were for 5 cuts of its faces together."]}}